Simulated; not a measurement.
{"formula": "Ba3MnNb2O9", "space_group": "P-3m1", "property": "surface energy and band edges", "of": {"face": "(1 0 -1 1)", "terminations": ["half a plane of MnO2, with BaO at 0.69 Å beneath it as cut", "half a plane of MnO2, with BaO at 0.69 Å beneath it as cut"]}, "method": {"name": "r²SCAN+U (U = 1.7 eV on Mn) on a slab, with HSE06 for the band edges that are marked so", "program": "dft", "known_error": "Magnets with a gap are untested, and on ten faces of other crystals ionisation energies were on average 0.8 eV too low in r²SCAN and 0.4 eV off in HSE06, and up to 1.7 and 1.1 too low. No slab in those tests had a U."}, "notes": ["The slab was started in the crystal's magnetic order, and no other was tried at the face.", "The band edges are the crystal's own, and leave out the face's states in the gap, which either side may hold.", "The moments are sizes, for each element's outermost atoms, however deep those lie. Each is within a sphere whose radius is about 0.4 of its atom's shortest bond, so a change in that bond at the face changes the value by that alone.", "The cut leaves half of one plane on each side, and a face that ends in a whole plane can have very different values.", "The cut breaks 23.5 Ba–O (2.89 to 2.93 Å), 5.9 Mn–O (2.18 Å) and 3.9 Nb–O (2.10 Å) bonds per nm², for the two new faces together.", "The slab's two sides end in the same planes, but their atoms may lie differently, so its energy and stress are their means, and any pair of numbers has one for each.", "With a U, the d or f electrons at a face may have several states, and no other was sought.", "The slab is bare and stoichiometric. A learned potential (PET-OMat) chose its cut and starting positions, from which r²SCAN+U relaxed it, with its middle held. A reconstruction may have been missed.", "The remaining notes are on the crystal's structure and ground state.", "In our tests on oxides of divalent Mn or Ni, the gap in r²SCAN with a U was mostly too narrow, by up to 1.8 eV.", "r²SCAN+U can choose the wrong magnetic order, or give one to a crystal that really has none."], "caution": "Some of these results are doubtful; see the notes after them.", "structure": {"cell": {"a": 5.831, "c": 7.169}, "sites": [["Ba", "1a", 0, 0, 0], ["Ba", "2d", "1/3", "2/3", 0.3339], ["Mn", "1b", 0, 0, 0.5], ["Nb", "2d", "1/3", "2/3", 0.8252], ["O", "3e", 0.5, 0, 0], ["O", "6i", 0.1739, 0.8261, 0.6791]], "relaxed_in": "r²SCAN+U (U = 1.7 eV on Mn)", "starting_structure": "a measured one from the Crystallography Open Database", "slab": {"atoms": 150, "thickness_A": 20.6, "surface_cell": {"a": 9.24, "b": 11.66, "gamma": 108.4}}}, "values": {"mean_surface_energy_J_per_m2": 1.11, "ionisation_energy_eV": [4.06, 4.2], "electron_affinity_eV": [2.02, 2.17], "ionisation_energy_hse06_eV": [4.69, 4.84], "electron_affinity_hse06_eV": [1.74, 1.89], "empty_surface_states_below_conduction_bottom_eV": 0.1, "mean_tensile_surface_stress_averaged_over_directions_N_per_m": -0.2, "outer_atoms_move_out_from_slab_middle_A": [{"O": -0.4, "Mn": -0.42}, {"O": -0.4, "Mn": -0.42}], "moment_within_spheres_of_topmost_atoms_μB": [{"Mn": 3.79}, {"Mn": 3.79}], "their_moment_within_spheres_in_the_crystal_μB": [{"Mn": 4.23}, {"Mn": 4.23}]}, "ground_state": {"method": "r²SCAN+U", "program": "dft", "energy_above_hull_meV_per_atom": 0, "magnetic_order": "antiferromagnetic"}, "notes_on_the_results": {"notes": ["Relaxing moves O atoms by up to 1.1 Å, so the values are of a face that has rearranged, and may no longer end as it was cut."]}, "run_times": {"this_property": ["The learned potential PET-OMat, first guess at the structure, which DFT may not use (30 atoms): 8 s on 4 vCPUs (AMD EPYC).", "The learned potential PET-OMat, screening and relaxations of candidate slabs, 4 runs: from 86 s (at most 96 atoms, 1 face) to 7.3 min (at most 200 atoms, 4 faces) on 16 vCPUs (AMD EPYC), summing to 16 min.", "r²SCAN+U relaxation in a fixed cell, 6 runs (spin-polarised, cell with vacuum): from 92 s (60 atoms, 6 k-points, 7 steps) to 7.2 min (150 atoms, 4 k-points, 10 steps) on 16 vCPUs (AMD EPYC), summing to 20 min.", "r²SCAN+U single point, 14 runs (spin-polarised): from 19 s (30 atoms, 40 k-points) to 11 min (150 atoms, 6 k-points, cell with vacuum) on 16 vCPUs (AMD EPYC), summing to 33 min.", "r²SCAN+U single point (150 atoms, 30 k-points, spin-polarised, cell with vacuum): 28 min on 32 vCPUs (Intel Xeon).", "r²SCAN+U single point with band energies, 4 runs (spin-polarised): from 13 s (30 atoms, 18 k-points, bands at 1 k-point) to 22 min (150 atoms, 6 k-points, bands at 14 k-points, cell with vacuum) on 16 vCPUs (AMD EPYC), summing to 36 min.", "HSE06 single point with band energies (30 atoms, 18 k-points, bands at 7 k-points, spin-polarised): 94 s on 16 vCPUs (AMD EPYC).", "HSE06 single point (60 atoms, 3 k-points, spin-polarised, cell with vacuum): 31 min on 16 vCPUs (AMD EPYC).", "HSE06 single point (90 atoms, 4 k-points, spin-polarised, cell with vacuum): 6.1 h on 32 vCPUs (Intel Xeon).", "HSE06 single point, unfinished (60 atoms, 6 k-points, spin-polarised, cell with vacuum): 10 h on 16 vCPUs (AMD EPYC).", "Together these used 406 vCPU-hours.", "These runs were for 3 cuts of its faces together."]}}